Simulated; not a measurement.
{"step": "CH3CH(CH3)OH* → CH3CH(CH3)O* + H*", "covered_by": "C2H5*, 5 in the cell, or 4.9 a nm²", "face": "Ru(0001)", "about": "Part of a network of reactions for the thermal atomic layer deposition of Ru on itself. The slab was cut from the crystal at rev-vdW-DF2's lattice (a = 2.711, c = 4.276 Å), and is 6.4 Å thick, with its lowest 50% of atoms held. In rev-vdW-DF2's tests of this slab with Cl, CO and an adatom, a finer k-mesh than the energies' moved an energy of adsorption by up to 0.01 eV (0.5%), a wider cell (where the site was the same) by 0.01 eV (0.6%), and more held layers by 0.07 eV (3.3%), where the percentages are of those energies' mean size.", "method": "Plane-wave PAW DFT in our DFT code. rev-vdW-DF2 made the structures and vibrations, from starts that learned potentials proposed, and r²SCAN+rVV10, optB88-vdW and RPBE are single points on those structures. optB88-vdW is close kin to rev-vdW-DF2, so their agreement shows little. RPBE has no dispersion, so it binds large fragments too weakly, to the slab and to each other. A star marks what is adsorbed. Energies are electronic, with no zero-point energy unless they say so. PET-MAD ran with D3 dispersion. The slab is Ru64, with its lowest 32 atoms held, in a cell of 1.02 nm² by 25 Å, with a dipole correction. Its k-mesh is 2×2 shifted for structures and 3×3 shifted for energies, which are extrapolated from a Gaussian smearing of 0.2 eV. Each energy had a search for lower electronic states. rev-vdW-DF2's also tested for a magnet, and the other methods have spin only where it found one. In a bond or a structure the slab's atoms are marked (s) and the layer's (l), and z is from the slab's highest atom under the layer alone. Atoms count as bonded within 1.22 times the sum of their covalent radii plus 0.1 Å, and hollows of different stacking aren't told apart. Wavenumbers are with the slab held still, so by the reduced mass the stretch of a bond to one of its atoms is too low, by up to about half where that atom is much the lighter. The layer is held still too, so the stretch of a heavy atom's bond to one of its light atoms can be several times too low. The layer's copies are spectators, and whatever the equation names is added to them. Every structure has that same count, which stay whole on the slab but are arranged anew, and its energy is taken against the layer alone, as its own search arranged it, which needn't be the lowest way. What is added can squeeze the spectators into the rest of a small cell, which can cost more than on a wide face at this coverage. Only a metal atom that is added, bare or in a complex, may bond to spectators, and not if one of its ligands is their like. Any other bond to one counts as another species, and so as another step. Whether such a layer would form, or last at a process's temperature, isn't tested here. Each reactant and product is at its lowest found, in a cell of its own with the whole layer.", "the_layer_alone_in_rev-vdW-DF2": {"copies_by_their_bonds": {"C to 3 Ru; H to 1 Ru": 2, "C to 2 Ru": 1, "C to 3 Ru; H to 1 Ru (×2)": 1, "C to 1 Ru": 1}}, "search": "The learned potential PET-MAD began 18 scans and 40 guesses with the bonds half made, tried tops in 64 further arrangements of the spectators, and refined the lowest. DFT tried 3 of its lowest paths, and a lower one may exist. Moves between sites, of the spectators too, are taken to be faster than the step.", "known_errors": ["Against 15 barriers of small molecules on Ru, Rh, Ir and NiAl, derived from measurements (three are those of functionals that match molecular beams, one of them RPBE), the mean absolute error was 0.41 eV (46% of the mean size) in rev-vdW-DF2, 0.50 (55%) in r²SCAN+rVV10, 0.35 (39%) in optB88-vdW and 0.16 (18%) in RPBE. On average rev-vdW-DF2 put the 7 from the gas 0.56 eV (77%) too low, the 5 splittings on the surface 0.29 eV (31%) too low and the 3 recombinations 0.28 eV (22%) too high. In rev-vdW-DF2, 29 differences between them of over 0.2 eV (0.87 on average) were 58% off, and 86% had the right sign. So rev-vdW-DF2 missed our pass mark (0.2 eV and 25%, with differences under 50% off and 85% right in sign). RPBE met it. Trends between faces are barely tested. No measured case had a halogen, a precursor or a large ligand, or was on Mo or a silicide.", "That check is of clean faces. Among spectators only two values were checked, water's binding among O on Ru and CO's barrier to burning among O on Rh (with 0.44 of a layer, against the measured 0.5), and the mean absolute error was 0.18 eV (20% of the mean size) in rev-vdW-DF2, 0.33 (37%) in r²SCAN+rVV10, 0.18 (21%) in optB88-vdW and 0.27 (30%) in RPBE. These are too few for a pass.", "A lower arrangement may exist. A fragment that is no step's reactant has seldom had such a start.", "Of 161 random states and tops on covered faces, a search twice as long from another seed found one lower by over 0.1 eV for 29 (18%), by 1.12 eV at most, and only a higher one for 25. It found one for 1 of the 2 that had none.", "In 14 random cases with no spin in the narrower cells, VASP's r²SCAN+rVV10 gave the saddles' heights over their two ends within 0.008 eV of this program's on average (1.0% of their mean size), and 0.04 eV at worst."], "outcome": "The top is a saddle that was converged on DFT's forces, with a negative curvature along its mode. DFT relaxations from its two sides gave the structures before and after it. Those could stop at 0.05 eV/Å, so either may be a shelf and no true minimum.", "top_above_the_reactants_eV": {"covered": {"rev-vdW-DF2": 0.62, "r²SCAN+rVV10": 0.67, "optB88-vdW": 0.67, "RPBE": 0.75, "range": "0.13 eV, 19% of their mean size (0.05 eV without RPBE)"}, "clean": {"rev-vdW-DF2": 0.7, "r²SCAN+rVV10": 0.75, "optB88-vdW": 0.75, "RPBE": 0.87}}, "top_above_the_free_molecule_eV": {"covered": {"rev-vdW-DF2": 0.03, "r²SCAN+rVV10": -0.12, "optB88-vdW": -0.04, "RPBE": 1.52, "range": "1.64 eV, 384% of their mean size (0.15 eV without RPBE)", "signs": "differ, but only by RPBE's"}, "clean": {"rev-vdW-DF2": -0.22, "r²SCAN+rVV10": -0.36, "optB88-vdW": -0.22, "RPBE": 0.84}}, "rise_of_the_top_from_the_clean_face_eV": {"rev-vdW-DF2": 0.25, "r²SCAN+rVV10": 0.24, "optB88-vdW": 0.18, "RPBE": 0.68, "range": "0.50 eV, 148% of their mean size (0.07 eV without RPBE)", "signs": "agree"}, "rates": {"about": "By transition-state theory, at kT/h over the highest in free energy of the top and the two sides, with no tunnelling, diffusion or count of equivalent paths. Where two fragments meet, a constant is per site, and is to be multiplied by both coverages. The adsorbate's atoms vibrate harmonically on a rigid slab, with imaginary modes and those under 50 cm⁻¹ raised to that, which understates the entropy of what is loosely bound. They leave out the layer's own vibrations and the entropy of its arrangements. The products apart have no energy here, so no rise to them is counted.", "°C": [200, 300, 400], "forward": {"rev-vdW-DF2_zero_point_change_to_the_top_eV": -0.22, "rev-vdW-DF2_prefactor_over_the_top_at_300_°C_per_s": "3.3e+12", "log10_rate_constant_per_s": {"rev-vdW-DF2": [8.2, 9.0, 9.6], "r²SCAN+rVV10": [7.7, 8.6, 9.2], "optB88-vdW": [7.8, 8.6, 9.3], "RPBE": [6.9, 7.9, 8.7], "range": [1.3, 1.1, 0.9], "range_without_RPBE": [0.5, 0.4, 0.4]}}, "from_the_gas": {"about": "Of an ideal gas that is trapped at every collision, and then either leaves or takes this step, on 15 sites a nm². It assumes a free way to where the path begins, which may be a ready hole in the layer, so the real chance may be orders of magnitude lower.", "collisions_per_site_and_s_at_10_Pa": [10000.0, 9500.0, 8700.0], "log10_chance_per_collision_if_the_way_in_is_free": {"rev-vdW-DF2": [-3.3, -3.4, -3.5], "r²SCAN+rVV10": [-1.7, -2.1, -2.3], "optB88-vdW": [-2.6, -2.8, -3.0], "RPBE": [-19.2, -16.6, -14.6], "range": [17.5, 14.5, 12.3], "range_without_RPBE": [1.6, 1.3, 1.2]}}}, "in_rev-vdW-DF2": {"apart": {"CH3CH(CH3)OH*": "O to 1 Ru", "H*": "H to 3 Ru"}, "along_the_path": {"before": {"eV_against_the_top_on_the_structures_mesh": -0.53, "parting_O11–H12_Å": 0.98, "bonded": "O to 1 Ru"}, "top": {"eV_against_the_top_on_the_structures_mesh": 0.0, "parting_O11–H12_Å": 1.38, "bonded": "O to 1 Ru; H to 2 Ru"}, "after": {"eV_against_the_top_on_the_structures_mesh": -1.0, "parting_O11–H12_Å": 2.92, "bonded": "O to 2 Ru; H to 3 Ru"}}, "at_the_top": {"bonds_to_the_slab_Å": {"O11–Ru(s)": [2.18], "H12–Ru(s)": [1.9, 1.99]}, "own_bonds_Å": {"C1–C5": 1.53, "C5–C7": 1.52, "C5–O11": 1.43}, "bader_charge_e": -0.35, "bader_charges_e": {"C1": 0.03, "C5": 0.51, "C7": 0.01, "O11": -1.0}, "work_function_eV": {"the_layer_alone": 3.69, "with_it": 3.62}, "wavenumbers_cm-1": "1130i 74 92 127 154 171 202 221 288 386 450 485 577 814 876 899 917 1053 1080 1109 1140 1285 1309 1322 1350 1383 1408 1429 1440 2775 2860 2935 2951 2999 3012 3022", "to_the_nearest_spectators_Å": ["H3–H(l) 2.09", "H6–H(l) 2.11", "H10–H(l) 2.17"], "structure_Å": "C1 0.00 0.00 4.50; H2 -0.04 -0.67 5.38; H3 -0.82 0.73 4.57; H4 0.95 0.56 4.53; C5 -0.09 -0.80 3.20; H6 -1.03 -1.39 3.20; C7 1.08 -1.78 3.11; H8 1.04 -2.35 2.15; H9 1.04 -2.51 3.93; H10 2.04 -1.25 3.15; O11 -0.14 0.13 2.12; H12 -1.30 0.09 1.38; Ru(s) 0.08 -0.16 -0.02; Ru(s) -2.66 -0.13 0.06; H(l) -2.48 0.51 3.33; H(l) -1.22 -2.97 1.82; H(l) 2.66 0.33 1.80"}}, "notes": ["In RPBE the reactant lies above the free molecule at this structure, so barriers and rates from that state mean little there."], "doubts": ["The barrier to getting through the layer from the gas has no estimate here, and may be what limits this step."], "run_times": ["a search for a fragment's layers with the learned potential PET-MAD (141 atoms): 2,943 s on 16 vCPUs (AMD EPYC).", "anneals by molecular dynamics, and relaxations with a learned potential, and not DFT (99 atoms): 108 s on one shared H100.", "relaxations with a learned potential, and not DFT (99 atoms): 2 s on one shared H100.", "rev-vdW-DF2 relaxation of a slab in our DFT code, 5 runs (99 atoms): 84 to 169 s each on 16 vCPUs (AMD EPYC).", "rev-vdW-DF2 single point on a slab in our DFT code, with a search for lower electronic states, 3 runs (99 to 111 atoms): 53 to 299 s each on 16 vCPUs (AMD EPYC, Intel Xeon).", "a search for a fragment's poses with the learned potential PET-MAD (76 atoms): 499 s on 16 vCPUs (AMD EPYC).", "a search for a step's saddles with the learned potential PET-MAD, 2 runs (76 to 111 atoms): 383 to 770 s each on 16 vCPUs (AMD EPYC).", "a search for a fragment's poses among spectators with the learned potential PET-MAD (111 atoms): 522 s on 16 vCPUs (AMD EPYC).", "rev-vdW-DF2 search for a saddle and its ends in our DFT code, with the learned potential PET-MAD choosing the steps (111 atoms): 1,428 s on 16 vCPUs (Intel Xeon).", "r²SCAN+rVV10 single point on a slab in our DFT code, with a search for lower electronic states, 2 runs (99 to 111 atoms): 129 to 194 s each on 16 vCPUs (AMD EPYC).", "optB88-vdW single point on a slab in our DFT code, with a search for lower electronic states, 2 runs (99 to 111 atoms): 46 to 65 s each on 16 vCPUs (AMD EPYC, Intel Xeon).", "RPBE single point on a slab in our DFT code, with a search for lower electronic states, 2 runs (99 to 111 atoms): 39 to 55 s each on 16 vCPUs (AMD EPYC).", "rev-vdW-DF2 force constants of an adsorbate by finite differences in our DFT code, 2 runs (111 atoms): 515 to 1,732 s each on 16 vCPUs (AMD EPYC, Intel Xeon)."]}